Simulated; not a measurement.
{"formula": "Y2P", "space_group": "R-3m", "property": "orbital make-up of the electronic states", "method": {"name": "r²SCAN+rVV10, with Löwdin's projections of the states", "program": "our DFT code", "known_error": "In our tests on 61 crystals, our DFT code and VASP agreed within 0.05 eV on a centre and 1 point on a share nine times in ten, but another choice of orbitals often changes a share by 10 to 60% of itself, and typically moves a centre by 0.1 eV, or by 0.3 for an early metal's d and 0.7 for a metal's p."}, "notes": ["Our DFT code projects the states on free atoms' orbitals, made orthogonal by Löwdin's method, and our own script averages over energy, so counts and shares are approximate.", "A shell's centre is the mean energy of the middle 80% of its filled states, over all its element's atoms, and its marks are the means around their 10% and 90% points. Its count includes its share of the bonds, so a formally empty shell has one too.", "Energies are from the Fermi level, and states are counted down to −17 eV. A shell may have gaps between its marks, so its centre is a mean and needn't be a level. Weight in a distant band can pull a mark far out, and the centre too.", "Densities of states are of both spins, and are converged to about 5%, except beside narrow peaks and in dips. Those at the Fermi level are averaged over about 0.1 eV, so beside a steep edge they take in its tail.", "The rest of the states lies in shells that aren't named, such as most elements' outer s, or in no orbital, as between the atoms. Most metals' empty p shells aren't projected on, so their neighbours' counts and shares take in part of that weight.", "The d shell of Y is wide enough to take in part of the neighbours' states, so its weight in the filled states and at the Fermi level can be too high."], "structure": {"cell": {"a": 3.913, "c": 18.639}, "sites": [["Y", "6c", 0, 0, 0.2488], ["P", "3a", 0, 0, 0]], "relaxed_in": "r²SCAN+rVV10", "starting_structure": "a calculated one from the Alexandria database"}, "values": {"filled_shells": {"Y 4d": {"electrons_per_atom": 2.0, "centre_eV": -1.9, "lower_mark_eV": null, "upper_mark_eV": -0.2}, "P 3p": {"electrons_per_atom": 3.9, "centre_eV": -3.18, "lower_mark_eV": -4.2, "upper_mark_eV": -2.1}}, "states_at_the_fermi_level_per_eV_per_atom": 0.55, "mean_states_per_eV_per_atom_in_ranges_from_the_fermi_level": {"−1.5 to 0 eV": 0.64, "−0.3 to 0 eV": 0.61, "0 to 0.3 eV": 0.64, "0 to 1.5 eV": 0.73}, "shares_at_the_fermi_level_percent": {"Y 4d": 90, "P 3p": 2, "the rest": 7}, "states_at_the_fermi_level_per_eV_per_atom_of_its_element": {"Y 4d": 0.74, "P 3p": 0.041}}, "ground_state": {"method": "r²SCAN+rVV10", "program": "our DFT code", "energy_above_hull_meV_per_atom": null, "magnetic_order": "antiferromagnetic"}, "notes_on_the_results": {"notes": ["Part of Y 4d lies far down, among the s bands, which pull its lower mark down to −6.4 eV, so that isn't given as a value.", "Within 1.5 eV of the Fermi level the density of states, per eV and atom and averaged over about 0.1 eV, is highest (1.16) at +0.65 eV. It stays above half of that from +0.48 to +1.13 eV. Within 1.5 eV of the Fermi level it is lowest (0.20) at the lower end of that range.", "The remaining notes are on the crystal's structure and ground state.", "The spin density's absolute value adds up to 0.37 μB per formula unit, and the moments within atomic spheres, without their signs, to 0.07. Before it's relaxed, this state lies 2.0 meV per atom below the one without spin, and 2.1 on a finer k-mesh. Another pattern of the spins is too close in energy to rank, so the pattern is in doubt, and with it the bands near the Fermi level. DFT often gives a metal weak moments that the real one lacks, so this one's may not be real.", "The lowest ferromagnetic state lies 1.7 meV per atom above this one, with the full k-points and before either is relaxed.", "The energy above the hull has no value, since the competing phases weren't searched for spins that no one atom holds, which could lower them too. The crystal's state without spin lies at least 67 meV per atom above the hull, by our list of measured and predicted phases in the same method, and perhaps much more."]}, "run_times": {"this_property": ["Our DFT code, r²SCAN+rVV10 single point with density of states (6 atoms, 11×11×11 k-mesh, 19×19×19 k-mesh for the density of states, spin-polarised): 29 s on 16 vCPUs (Intel Xeon)."]}}